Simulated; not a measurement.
{"material": "amorphous Si₀.₈Ga₀.₂O₁.₃₈N₀.₃₅ on Ga₂AsSb", "family": "amorphous insulators on silicon, germanium and other cubic channels", "design": {"channel": "Ga2AsSb", "host": "Si", "guest": "Ga", "share": 0.2, "nitrogen": 0.2}, "what": "one cell of amorphous Si₀.₈Ga₀.₂O₁.₃₈N₀.₃₅", "formula": "Ga9N15O61Si35", "method": "Quenched from the melt with the learned potential PET-MAD, which also gave the vibrations, and relaxed with its cell in r²SCAN (our DFT code). The gap with vibrations is from one snapshot, so its difference from the gap at rest is noisy. A gap is at Γ. It passes over one filled level for every 20 anions, and up to as many empty ones that are spread over fewer than ten atoms. The optical permittivity is from r²SCAN in VASP.", "check_against_measurements": {"summary": "This method failed its check, against internal photoemission from one group on 12 channels and photoemission from seven groups on silicon. Between channels, a change in the insulator's conduction edge over the channel's valence edge was 0.68 eV off (root mean square), where 0.5 was allowed and predicting no change gives 0.70. A change of insulator was 0.69 eV off for electrons, against 0.64, and 0.87 for holes, against 0.92. Without silica, both were about twice as far off as predicting no change. Against internal photoemission, the conduction edges of insulators other than silica lay 0.5 eV too low on silicon, on average, and 0.5 eV too high on germanium. Barriers for holes were 0.7 eV too high on average, and Al₂O₃'s and HfO₂'s on silicon 0.9 to 2.3 eV too high. Nine of the alloy channels weren't compared, SiGe among them. The channel's gap, which the barrier for electrons subtracts, is unchecked, as are the density, the permittivity and the bonds.", "properties": {}}, "caveats": ["By our own rule, a cell is partly crystallised if its cations' strongest Bragg peak is over half a perfect crystal's. Glassy ones have 0.15 to 0.4 of it, and some lie between.", "The hybrid's gaps of these glasses can miss those of real films by about 2 eV either way. Silica's is 9.9 eV against a measured 8.9 (Afanas'ev and Stesmans, 2000)."], "quench_ps": 13.8, "partly_crystallised": false, "density_g_cm3": 2.735, "optical_permittivity_zz": 2.566, "gap_ev": {"r2scan": 3.82, "hse06": 4.901, "dielectric_dependent_pbe0": 6.997, "dielectric_dependent_pbe0_with_vibrations": 6.888}, "cations": {"Ga": {"anions_around": 3.444, "median_bond_angstrom": 1.847}, "Si": {"anions_around": 4.0, "median_bond_angstrom": 1.633}}, "largest_force_left_ev_angstrom": 0.053, "structure_from_learned_potential": {"lattice_angstrom": [[11.913, 0.0, 0.0], [0.0, 11.913, 0.0], [0.0, 0.0, 11.913]], "sites_fractional": [["Ga", 0.6441, 0.3837, 0.3056], ["N", 0.3372, 0.1346, 0.1924], ["Ga", 0.1436, 0.3699, 0.2841], ["O", 0.5961, 0.5393, 0.7948], ["O", 0.6386, 0.7095, 0.5308], ["O", 0.1123, 0.0877, 0.9165], ["O", 0.1431, 0.6576, 0.1006], ["Si", 0.3866, 0.3992, 0.4096], ["O", 0.0259, 0.1833, 0.735], ["Ga", 0.9091, 0.5568, 0.0256], ["N", 0.3753, 0.6, 0.0308], ["O", 0.4054, 0.7417, 0.7537], ["N", 0.5414, 0.4979, 0.1065], ["N", 0.257, 0.894, 0.8212], ["Si", 0.4315, 0.7936, 0.2578], ["O", 0.446, 0.42, 0.9013], ["O", 0.504, 0.7573, 0.1476], ["O", 0.4774, 0.9445, 0.8084], ["O", 0.8695, 0.5034, 0.6451], ["O", 0.6804, 0.9379, 0.2506], ["O", 0.7769, 0.4589, 0.3168], ["O", 0.8633, 0.0835, 0.6213], ["O", 0.6168, 0.7668, 0.7644], ["O", 0.0425, 0.7431, 0.2855], ["O", 0.9981, 0.6526, 0.7455], ["Ga", 0.4757, 0.5536, 0.24], ["Si", 0.2731, 0.7568, 0.5577], ["O", 0.8333, 0.2104, 0.3845], ["Ga", 0.2812, 0.0289, 0.2929], ["Si", 0.505, 0.8347, 0.7307], ["Si", 0.8724, 0.6278, 0.702], ["O", 0.0803, 0.5261, 0.5805], ["Si", 0.268, 0.6138, 0.372], ["O", 0.3737, 0.3504, 0.096], ["O", 0.7852, 0.6421, 0.8042], ["O", 0.9919, 0.464, 0.9404], ["Si", 0.6525, 0.6576, 0.8366], ["Si", 0.8855, 0.8497, 0.0482], ["O", 0.5421, 0.0478, 0.1218], ["O", 0.3672, 0.0168, 0.9966], ["O", 0.517, 0.8725, 0.5994], ["Si", 0.2716, 0.7537, 0.7909], ["Si", 0.5694, 0.4136, 0.8421], ["O", 0.204, 0.4806, 0.9894], ["Si", 0.9585, 0.4763, 0.5445], ["O", 0.8976, 0.0959, 0.9466], ["N", 0.9912, 0.3573, 0.313], ["N", 0.6176, 0.6861, 0.9755], ["Si", 0.7411, 0.0255, 0.5997], ["O", 0.9502, 0.3406, 0.5302], ["Ga", 0.937, 0.8474, 0.3109], ["O", 0.1825, 0.0009, 0.396], ["O", 0.7025, 0.7168, 0.2021], ["O", 0.7007, 0.058, 0.4754], ["Ga", 0.2309, 0.9825, 0.6924], ["Si", 0.0655, 0.032, 0.4525], ["Si", 0.2348, 0.612, 0.0069], ["Si", 0.112, 0.5936, 0.6948], ["Si", 0.4795, 0.706, 0.0236], ["Si", 0.6538, 0.0594, 0.1965], ["N", 0.3664, 0.6658, 0.2824], ["O", 0.3134, 0.511, 0.4472], ["Si", 0.6723, 0.8119, 0.2953], ["Si", 0.4251, 0.4599, 0.0311], ["Si", 0.9532, 0.2659, 0.415], ["O", 0.9995, 0.8985, 0.9865], ["O", 0.6357, 0.1498, 0.2967], ["O", 0.1482, 0.496, 0.7806], ["O", 0.7803, 0.7981, 0.3907], ["N", 0.3706, 0.9195, 0.2231], ["O", 0.8908, 0.891, 0.1772], ["O", 0.8529, 0.7077, 0.5924], ["N", 0.2963, 0.3333, 0.3188], ["O", 0.1684, 0.2925, 0.1533], ["N", 0.5841, 0.3112, 0.739], ["O", 0.1479, 0.3018, 0.8735], ["O", 0.9656, 0.9505, 0.4159], ["O", 0.164, 0.5549, 0.2946], ["O", 0.411, 0.8076, 0.9643], ["Si", 0.7574, 0.7761, 0.53], ["N", 0.7632, 0.5252, 0.0722], ["Si", 0.7283, 0.6646, 0.0744], ["Si", 0.7745, 0.0574, 0.9908], ["Si", 0.5207, 0.775, 0.5009], ["O", 0.652, 0.3741, 0.9445], ["O", 0.9361, 0.5426, 0.4267], ["Si", 0.9089, 0.4754, 0.3097], ["Si", 0.663, 0.4252, 0.0741], ["O", 0.7538, 0.8922, 0.5978], ["O", 0.6501, 0.0762, 0.6826], ["O", 0.676, 0.1121, 0.9178], ["O", 0.0415, 0.164, 0.4303], ["O", 0.9673, 0.5504, 0.2011], ["O", 0.4019, 0.7137, 0.5232], ["O", 0.2758, 0.8912, 0.5775], ["O", 0.4169, 0.3312, 0.5249], ["O", 0.0783, 0.0191, 0.5931], ["Si", 0.375, 0.923, 0.9], ["Si", 0.3001, 0.2742, 0.1839], ["O", 0.6469, 0.2829, 0.4679], ["N", 0.8597, 0.7114, 0.032], ["Si", 0.9816, 0.0672, 0.6823], ["N", 0.2095, 0.6973, 0.6732], ["Si", 0.0002, 0.0117, 0.9127], ["O", 0.2176, 0.6861, 0.8954], ["Si", 0.4085, 0.0279, 0.1269], ["Si", 0.1166, 0.4321, 0.8964], ["Si", 0.0784, 0.6348, 0.2186], ["Ga", 0.5495, 0.3107, 0.5875], ["N", 0.5094, 0.448, 0.3493], ["N", 0.5406, 0.8027, 0.3599], ["O", 0.9805, 0.9738, 0.7806], ["O", 0.2084, 0.7121, 0.4457], ["O", 0.7792, 0.9199, 0.9909], ["Ga", 0.6398, 0.177, 0.7923], ["O", 0.2382, 0.1288, 0.7394], ["O", 0.7565, 0.0982, 0.119], ["Si", 0.7065, 0.1739, 0.4092], ["Si", 0.1379, 0.18, 0.8174], ["O", 0.6734, 0.3263, 0.1656]]}, "structure_after_r2scan": {"lattice_angstrom": [[12.112, -0.117, 0.283], [-0.117, 11.649, -0.13], [0.283, -0.13, 12.044]], "sites_fractional": [["Ga", 0.6421, 0.3628, 0.2898], ["N", 0.3343, 0.1309, 0.1973], ["Ga", 0.1455, 0.3673, 0.2917], ["O", 0.5914, 0.541, 0.7897], ["O", 0.631, 0.7045, 0.523], ["O", 0.1089, 0.0891, 0.8986], ["O", 0.1476, 0.6517, 0.1072], ["Si", 0.3872, 0.3935, 0.411], ["O", 0.026, 0.1808, 0.7236], ["Ga", 0.9057, 0.5574, 0.0341], ["N", 0.3734, 0.5997, 0.0329], ["O", 0.407, 0.7423, 0.7483], ["N", 0.5387, 0.5038, 0.1007], ["N", 0.2708, 0.8994, 0.8313], ["Si", 0.4352, 0.7911, 0.2594], ["O", 0.4446, 0.4171, 0.9045], ["O", 0.5052, 0.7607, 0.1451], ["O", 0.4846, 0.9489, 0.8087], ["O", 0.8745, 0.5002, 0.6491], ["O", 0.6863, 0.9536, 0.2625], ["O", 0.7797, 0.4293, 0.3065], ["O", 0.8596, 0.0826, 0.6217], ["O", 0.6159, 0.7685, 0.7605], ["O", 0.0389, 0.7395, 0.2886], ["O", 0.9906, 0.6726, 0.7303], ["Ga", 0.478, 0.5445, 0.2428], ["Si", 0.275, 0.7628, 0.5593], ["O", 0.841, 0.2032, 0.4056], ["Ga", 0.2737, 0.0218, 0.293], ["Si", 0.5087, 0.8364, 0.7278], ["Si", 0.8685, 0.6327, 0.6943], ["O", 0.0784, 0.5375, 0.5732], ["Si", 0.2696, 0.6115, 0.3751], ["O", 0.3742, 0.3501, 0.1005], ["O", 0.7819, 0.6473, 0.7982], ["O", 0.9901, 0.4642, 0.9488], ["Si", 0.6513, 0.6607, 0.8324], ["Si", 0.8857, 0.8547, 0.0473], ["O", 0.5471, 0.0609, 0.1447], ["O", 0.3906, 0.0172, 0.006], ["O", 0.5209, 0.8759, 0.5984], ["Si", 0.2765, 0.7556, 0.7932], ["Si", 0.5652, 0.4137, 0.8398], ["O", 0.2031, 0.4803, 0.9762], ["Si", 0.9611, 0.4748, 0.5442], ["O", 0.8981, 0.1049, 0.9464], ["N", 0.9948, 0.3469, 0.3157], ["N", 0.6203, 0.688, 0.9718], ["Si", 0.7395, 0.0225, 0.6018], ["O", 0.966, 0.3363, 0.5348], ["Ga", 0.9325, 0.8441, 0.306], ["O", 0.1719, 0.9777, 0.3889], ["O", 0.6991, 0.7287, 0.1937], ["O", 0.6934, 0.0584, 0.4837], ["Ga", 0.2521, 0.9857, 0.7057], ["Si", 0.0595, 0.0209, 0.45], ["Si", 0.2374, 0.6113, 0.0069], ["Si", 0.104, 0.6061, 0.6894], ["Si", 0.4826, 0.7036, 0.0246], ["Si", 0.661, 0.0748, 0.2068], ["N", 0.3712, 0.6598, 0.285], ["O", 0.3165, 0.5102, 0.4481], ["Si", 0.6727, 0.8203, 0.2936], ["Si", 0.4234, 0.4601, 0.0331], ["Si", 0.9622, 0.2579, 0.4211], ["O", 0.9972, 0.9049, 0.981], ["O", 0.6521, 0.1749, 0.3084], ["O", 0.1288, 0.5097, 0.7774], ["O", 0.7751, 0.7948, 0.384], ["N", 0.374, 0.917, 0.2287], ["O", 0.8943, 0.893, 0.1762], ["O", 0.8411, 0.6973, 0.5801], ["N", 0.2945, 0.3307, 0.3232], ["O", 0.173, 0.2913, 0.1589], ["N", 0.5742, 0.3039, 0.7428], ["O", 0.1408, 0.3085, 0.8579], ["O", 0.9536, 0.9488, 0.4124], ["O", 0.1638, 0.5533, 0.3012], ["O", 0.4206, 0.8036, 0.9608], ["Si", 0.7512, 0.7691, 0.5216], ["N", 0.7583, 0.5269, 0.0743], ["Si", 0.7261, 0.669, 0.0682], ["Si", 0.7759, 0.0658, 0.9935], ["Si", 0.5204, 0.7774, 0.4975], ["O", 0.6509, 0.3814, 0.934], ["O", 0.9254, 0.5309, 0.4281], ["Si", 0.9078, 0.4597, 0.3106], ["Si", 0.6571, 0.4275, 0.0646], ["O", 0.7523, 0.8868, 0.5918], ["O", 0.6527, 0.0654, 0.6949], ["O", 0.6807, 0.1183, 0.923], ["O", 0.0504, 0.157, 0.4263], ["O", 0.9691, 0.541, 0.2054], ["O", 0.4007, 0.7182, 0.5214], ["O", 0.2809, 0.9007, 0.5807], ["O", 0.4161, 0.3277, 0.5251], ["O", 0.0654, 0.0072, 0.5849], ["Si", 0.3877, 0.9233, 0.9065], ["Si", 0.3, 0.2719, 0.1885], ["O", 0.6528, 0.2859, 0.4932], ["N", 0.8591, 0.7134, 0.0278], ["Si", 0.9759, 0.0608, 0.6761], ["N", 0.2111, 0.7046, 0.677], ["Si", 0.9943, 0.016, 0.9047], ["O", 0.2241, 0.6895, 0.8999], ["Si", 0.4175, 0.0281, 0.1378], ["Si", 0.1099, 0.439, 0.8908], ["Si", 0.0796, 0.6277, 0.2242], ["Ga", 0.5399, 0.3089, 0.5952], ["N", 0.5114, 0.4336, 0.3432], ["N", 0.5414, 0.8055, 0.3578], ["O", 0.9671, 0.9722, 0.778], ["O", 0.2124, 0.7142, 0.4502], ["O", 0.7806, 0.9251, 0.9981], ["Ga", 0.6367, 0.1747, 0.7988], ["O", 0.2392, 0.1374, 0.7267], ["O", 0.7598, 0.1101, 0.1218], ["Si", 0.7124, 0.1805, 0.4284], ["Si", 0.1331, 0.184, 0.8018], ["O", 0.6578, 0.3197, 0.1443]]}, "run_times": ["r²SCAN and HSE06 on the channel's crystal in our DFT code (8 atoms): 91 s on 16 vCPUs (AMD EPYC).", "melt, quench and vibrations of the glass with PET-MAD, 6 runs (120 atoms): 1,147 to 1,505 s each on 4 vCPUs (Intel Xeon).", "r²SCAN relaxation of the glass in our DFT code, 6 runs (120 atoms): 167 to 395 s each on 16 vCPUs (AMD EPYC).", "levels of the glass in our DFT code, once with HSE06 and twice with dielectric-dependent PBE0, 6 runs (120 atoms): 233 to 493 s each on 16 vCPUs (AMD EPYC, Intel Xeon).", "melt and quench of the insulator on the channel with PET-MAD, 10 runs (263 atoms): 577 to 1,723 s each on 16 vCPUs (AMD EPYC, Intel Xeon).", "r²SCAN relaxation of the stack in our DFT code, 10 runs (263 atoms): 332 to 849 s each on 16 vCPUs (Intel Xeon)."]}